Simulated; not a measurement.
{"formula": "C2H7MnO8P", "space_group": "P2_1/c", "property": "magnetic ordering temperature, exchange couplings and magnons", "method": {"name": "r²SCAN+U+rVV10 (U = 1.7 eV on Mn) fit to collinear orders' energies, with a classical Monte Carlo", "program": "The DFT code and UppASD 6.0.2", "known_error": "On oxides and fluorides with a U it was mostly too low, and came within a quarter of the measured ordering temperature for 7 of 9 in our first test but only 1 of 11 in a second, where it gave 0.1 to 2 times the measured one, and it was far too high for a ferromagnetic iodide."}, "notes": ["These values belong to the calculated collinear order, which may well not be the real one, and another order would have others.", "The couplings are from the energies of collinear orders, with the relaxed crystal held. 14 runs were made, in cells of up to 152 atoms. The k-meshes have 8 to 16 points.", "The Curie–Weiss temperature is much rougher than an ordering temperature, and can have the wrong sign where couplings compete.", "With the same couplings, quantum spins S would have mean-field and Curie–Weiss temperatures (S + 1)/S times as large as these classical ones.", "With a U the couplings and magnons may still be too strong. Classical spins order too low, which can hide that in the temperature.", "The remaining notes are on the crystal's structure and ground state.", "In our tests on oxides, the gap in r²SCAN with a U missed measured ones by 0.5 eV on average, and was about as often too wide as too narrow.", "r²SCAN+U+rVV10 can choose the wrong magnetic order, or give one to a crystal that really has none."], "caution": "Some of these results are doubtful; see the notes after them.", "structure": {"cell": {"a": 5.742, "b": 15.526, "c": 7.801, "beta": 108.91}, "sites": [["Mn", "4e", 0.237, 0.1347, 0.4855], ["H", "4e", 0.0256, 0.7256, 0.7605], ["H", "4e", 0.0472, 0.5714, 0.8225], ["H", "4e", 0.2199, 0.6301, 0.9748], ["H", "4e", 0.2195, 0.6936, 0.5007], ["H", "4e", 0.2742, 0.0708, 0.9955], ["H", "4e", 0.4596, 0.5213, 0.1512], ["H", "4e", 0.445, 0.5531, 0.7108], ["C", "4e", 0.1394, 0.5731, 0.3596], ["C", "4e", 0.2086, 0.6677, 0.3677], ["P", "4e", 0.4876, 0.1792, 0.1641], ["O", "4e", 0.0201, 0.0446, 0.2811], ["O", "4e", 0.0342, 0.7138, 0.2242], ["O", "4e", 0.0567, 0.6282, 0.8808], ["O", "4e", 0.258, 0.5284, 0.4933], ["O", "4e", 0.2869, 0.1363, 0.0005], ["O", "4e", 0.4351, 0.2264, 0.666], ["O", "4e", 0.4576, 0.0415, 0.6626], ["O", "4e", 0.4889, 0.6327, 0.1585]], "relaxed_in": "r²SCAN+U+rVV10 (U = 1.7 eV on Mn)", "starting_structure": "a measured one from the Crystallography Open Database"}, "values": {"neel_temperature_K": null}, "ground_state": {"method": "r²SCAN+U+rVV10", "program": "dft", "energy_above_hull_meV_per_atom": 94, "magnetic_order": "antiferromagnetic", "kind_of_order_is_decided_in_this_method": false}, "notes_on_the_results": {"notes": ["The fit is too poor for any of the figures below to be given as a value. Such a misfit comes from couplings of more than two spins, from orbitals that are filled differently in different orders, or from longer couplings than could be fitted.", "They are fitted to E = −Σ J e·e over pairs of unit vectors, so a positive J favours parallel spins. There are 7 couplings, out to 8.0 Å, which take in those of longer bonds. Of the couplings, 1 is too small to tell from none, and taken as none. The fit misses the energies by 0.01 meV per spin, where those energies span 0.20 meV per spin. The spins are Mn 5.0 μB, by the orders' net moments.", "The chief couplings in meV, each with the first atom's number of such neighbours and how their spins lie: Mn–Mn −0.03 (1 at 5.03 Å, parallel), +0.02 (1 at 5.12 Å, parallel), −0.06 (2 at 5.29 Å, opposed), +0.03 (2 at 5.74 Å, parallel), −0.03 (2 at 6.82 Å, opposed), −0.03 (2 at 8.05 Å, parallel).", "All of one atom's couplings add up to: Mn +0.17 meV. In such a sum each counts as positive where it favours this order. In the model, parallel spins lie 0.18 meV per spin above this order, with the structure held.", "Cooled in UppASD, the model ends in a spiral or canted state, 0.01 meV per spin below this order. That gain is 13.1% of the cooled state's energy. In that state the Mn–Mn pairs at 5.03 Å that are parallel in this order have a mean cosine of −0.79, and the Mn–Mn pairs at 8.05 Å that are parallel in this order have a mean cosine of +0.10. The gain is under twice what the fit misses its own energies by, so it doesn't show which state is really lower.", "In a classical Monte Carlo (UppASD) the cooled state orders at 0.33 K, against 0.75 K in mean field. That state isn't the collinear order that was calculated. The Curie–Weiss temperature is −0.76 K for these classical spins.", "The remaining notes are on the crystal's structure and ground state.", "The magnetic order is undecided, since the lowest states are too close to rank with confidence."]}, "run_times": {"this_property": ["r²SCAN+U+rVV10 single point, 14 runs (spin-polarised): from 16 s (76 atoms, 16 k-points) to 38 s (152 atoms, 10 k-points) on 16 vCPUs (AMD EPYC), summing to 6.5 min.", "UppASD, classical Heisenberg Monte Carlo temperature scan with the model's ground state (4 spins and 20 couplings per cell, supercells of some thousands of spins): 38 s on 16 vCPUs (AMD EPYC).", "Together these used 1.9 vCPU-hours."]}}